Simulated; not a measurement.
{"formula": "Ca2LaNbO6", "space_group": "R3", "property": "band gap", "method": {"name": "HSE06, without phonons or spin–orbit coupling, but for the values that name the coupling", "program": "dft"}, "notes": ["HSE06's band edges were sought on its k-mesh, at points where the ground state's bands lie at or near their edges, and where its own levels pointed to a narrower gap. So a place that symmetry doesn't fix is usually taken from those bands, and is only rough.", "Coordinates of k are in the reciprocal axes of the conventional cell.", "The remaining notes are on the crystal's structure and ground state.", "The crystal lies 60 meV per atom above another structure of this formula, one built by analogy with a form of Ca₂NdNbO₆, in space group Pc."], "structure": {"cell": {"a": 5.771, "c": 14.967}, "sites": [["Ca", "3a", 0, 0, 0], ["Ca", "3a", 0, 0, 0.4956], ["La", "3a", 0, 0, 0.2241], ["Nb", "3a", 0, 0, 0.71], ["O", "9b", 0.0163, 0.3926, 0.4383], ["O", "9b", 0.066, 0.6712, 0.2839]], "relaxed_in": "r²SCAN", "starting_structure": "a calculated one from the Alexandria database"}, "values": {"band_gap_eV": 5.33, "gap_type": "indirect", "valence_top_at": "near k = (0.48, −0.43, 0.48)", "conduction_bottom_at": "near k = (0.56, −0.23, 0.78)", "least_direct_gap_eV": 5.41, "least_direct_gap_at": "near k = (0.34, −0.02, 0.12)", "band_gap_with_spin_orbit_eV": 5.27}, "ground_state": {"method": "r²SCAN", "program": "dft", "energy_above_hull_meV_per_atom": 60, "band_gap_eV": 4.24, "magnetic_order": "none"}, "notes_on_the_results": {"notes": ["The gap with spin–orbit coupling is HSE06's, less the 0.06 eV that the coupling takes from the gap in r²SCAN on this structure."], "on_the_method": {"known_error": "In our tests on 35 oxides of early transition metals to which it gave over 4 eV, HSE06's gap was always wider than the measured one, mostly an edge of absorption, by 1.0 eV on average."}}, "run_times": {"this_property": ["HSE06 single point with band energies (10 atoms, 50 k-points, bands at 8 k-points): 24 s on 16 vCPUs (AMD EPYC).", "r²SCAN+SOC single point with band energies (10 atoms, 4×4×4 k-mesh, with a search for the band edges over many further k-points): 18 s on 16 vCPUs (AMD EPYC).", "Together these used 11 vCPU-minutes.", "Of these, the runs added for a study of the band edges with spin–orbit coupling (methods run: r²SCAN+SOC) used 4.8 vCPU-minutes.", "A calculation may also rest on runs that weren't added for it."]}}